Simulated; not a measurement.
{"step": "Ir(CH2CHCH2)(CO)* → Ir(CO)* + CH2CHCH2*", "face": "Ir(211)", "about": "Part of a network of reactions for the thermal atomic layer deposition of Ir on itself. The slab was cut from the crystal at rev-vdW-DF2's lattice (a = 3.859 Å), and is 8.5 Å thick, with its lowest 50% of atoms held. It has (111) terraces three atoms wide, between (100) steps. In rev-vdW-DF2's tests of this slab with Cl, CO and an adatom, a finer k-mesh than the energies' moved an energy of adsorption by up to 0.008 eV (0.4%), a wider cell (where the site was the same) by 0.009 eV (0.5%), and more held layers by 0.02 eV (1.2%), where the percentages are of those energies' mean size.", "method": "Plane-wave PAW DFT in our DFT code. rev-vdW-DF2 made the structures and vibrations, from starts that learned potentials proposed, and r²SCAN+rVV10, optB88-vdW and RPBE are single points on those structures. optB88-vdW is close kin to rev-vdW-DF2, so their agreement shows little, and RPBE has no dispersion, so it binds large fragments too weakly. A star marks what is adsorbed. Each fragment is alone in its cell on a clean face, where a film that grows is crowded and rough. Energies are electronic, with no zero-point energy unless they say so. The slab is Ir72, with its lowest 36 atoms held, in a cell of 1.09 nm² by 25 Å, with a dipole correction. Its k-mesh is 2×2 shifted for structures and 3×3 shifted for energies, which are extrapolated from a Gaussian smearing of 0.2 eV. Each energy had a search for lower electronic states. rev-vdW-DF2's also tested for a magnet, and the other methods have spin only where it found one. Wavenumbers are with the slab held still, so by the reduced mass the stretch of a bond to one of its atoms is too low, by up to about half where that atom is much the lighter. Reactants and products are each at their lowest found, and apart, from runs that aren't among those timed here. Atoms count as bonded within 1.22 times the sum of their covalent radii plus 0.1 Å, and hollows of different stacking aren't told apart.", "search": "The learned potential PET-MAD began 32 scans, and refined the lowest, which it also tried at 24 other places. Another learned potential climbed from 32 copies of the lowest tops. DFT tried 1 of the lowest paths, and a lower one may exist. Moves between sites and conformers are taken to be faster than the step. One calculator jumped between all these structures, which is the likely cause of any warning on its trajectory's energy.", "known_errors": ["Against 15 barriers of small molecules on Ru, Rh, Ir and NiAl, derived from measurements (three are those of functionals that match molecular beams, one of them RPBE), the mean absolute error was 0.41 eV (46% of the mean size) in rev-vdW-DF2, 0.50 (55%) in r²SCAN+rVV10, 0.35 (39%) in optB88-vdW and 0.16 (18%) in RPBE. On average rev-vdW-DF2 put the 7 from the gas 0.56 eV (77%) too low, the 5 splittings on the surface 0.29 eV (31%) too low and the 3 recombinations 0.28 eV (22%) too high. In rev-vdW-DF2, 29 differences between them of over 0.2 eV (0.87 on average) were 58% off, and 86% had the right sign. So rev-vdW-DF2 missed our pass mark (0.2 eV and 25%, with differences under 50% off and 85% right in sign). RPBE met it. Trends between faces are barely tested. No measured case had a halogen, a precursor or a large ligand, or was on Mo or a silicide.", "In all 26 whole reactions that were checked against tabulated enthalpies (of metal halides, carbonyls and RuO₄), all four methods put the way from the gaseous precursor to the film too far uphill, by a mean 1.6 to 1.9 eV a molecule (47% to 57% of the mean size). Their spread doesn't show this error, and how it's shared among the steps is unknown.", "A random 162 steps were searched again on PET-MAD alone, about three times as hard and from another seed. In rev-vdW-DF2 its top was over 0.1 eV lower (about 14% of a typical barrier) in 24, and that much higher in 11. Only 10 of the lower ones were converged saddles that lead to the products, and those were at most 0.5 eV lower.", "As a test of the program alone, VASP made r²SCAN+rVV10 single points on the same structures for 1099 steps of smaller fragments without spin. Its barriers differed from our DFT code's by a mean 0.004 eV (0.6% of their mean size), and by at most 0.03."], "outcome": "The top is a saddle that was converged on DFT's forces, with a negative curvature along its mode. DFT relaxations from its two sides gave the structures before and after it. Those could stop at 0.05 eV/Å, so either may be a shelf and no true minimum.", "top_above_the_reactants_eV": {"rev-vdW-DF2": 0.12, "r²SCAN+rVV10": 0.09, "optB88-vdW": 0.14, "RPBE": 0.14, "range": "0.05 eV, 41% of their mean size (0.05 eV without RPBE)"}, "reaction_energy_eV": {"rev-vdW-DF2": -0.4, "r²SCAN+rVV10": -0.48, "optB88-vdW": -0.38, "RPBE": -0.51, "range": "0.13 eV, 29% of their mean size (0.10 eV without RPBE)", "signs": "agree"}, "rates": {"about": "By transition-state theory, at kT/h over the highest in free energy of the top and the two sides, with no tunnelling, diffusion or count of equivalent paths. Where two fragments meet, a constant is per site, and is to be multiplied by both coverages. The adsorbate's atoms vibrate harmonically on a rigid slab, with imaginary modes and those under 50 cm⁻¹ raised to that, which understates the entropy of what is loosely bound.", "°C": [200, 300, 400], "forward": {"rev-vdW-DF2_zero_point_change_to_the_top_eV": -0.01, "rev-vdW-DF2_prefactor_over_the_top_at_300_°C_per_s": "2.9e+12", "log10_rate_constant_per_s": {"rev-vdW-DF2": [11.3, 11.5, 11.7], "r²SCAN+rVV10": [11.6, 11.8, 11.9], "optB88-vdW": [11.0, 11.3, 11.5], "RPBE": [11.1, 11.3, 11.5], "range": [0.6, 0.5, 0.4], "range_without_RPBE": [0.6, 0.5, 0.4]}}, "backward": {"rev-vdW-DF2_zero_point_change_to_the_top_eV": -0.03, "rev-vdW-DF2_prefactor_over_the_top_at_300_°C_per_s": "1.8e+12", "log10_rate_constant_per_s": {"rev-vdW-DF2": [7.1, 8.0, 8.6], "r²SCAN+rVV10": [6.6, 7.6, 8.3], "optB88-vdW": [7.0, 7.9, 8.6], "RPBE": [5.7, 6.8, 7.7], "range": [1.4, 1.2, 0.9], "range_without_RPBE": [0.5, 0.4, 0.3]}}}, "in_rev-vdW-DF2": {"apart": {"Ir(CH2CHCH2)(CO)*": "Ir to 5 Ir; C to 1 Ir (×2)", "Ir(CO)*": "Ir to 5 Ir", "CH2CHCH2*": "C to 1 Ir (×2); C to 2 Ir"}, "along_the_path": {"before": {"eV_against_the_top_on_the_structures_mesh": -0.12, "parting_Ir1–C7_Å": 2.14, "bonded": "Ir to 5 Ir; C to 1 Ir (×2)"}, "top": {"eV_against_the_top_on_the_structures_mesh": 0.0, "parting_Ir1–C7_Å": 2.27, "bonded": "Ir to 5 Ir; C to 1 Ir (×3)"}, "after": {"eV_against_the_top_on_the_structures_mesh": -0.22, "parting_Ir1–C7_Å": 3.43, "bonded": "Ir to 5 Ir; C to 1 Ir (×3)"}}, "at_the_top": {"bonds_to_the_slab_Å": {"Ir1–Ir(s)": [2.62, 2.67, 2.72, 2.72, 2.74], "C2–Ir(s)": [2.1], "C5–Ir(s)": [2.21], "C7–Ir(s)": [2.49]}, "own_bonds_Å": {"C2–C5": 1.48, "Ir1–C7": 2.27, "C5–C7": 1.46, "Ir1–C10": 1.85, "C10–O11": 1.16}, "bader_charge_e": -0.08, "bader_charges_e": {"Ir1": 0.23, "C2": -0.12, "C5": -0.09, "C7": -0.15, "C10": 0.92, "O11": -1.11}, "work_function_eV": {"clean": 5.53, "with_it": 4.98}, "d_band_centre_of_the_bonded_atoms_when_clean_eV": -2.07, "largest_move_of_a_slab_atom_Å": 0.13, "wavenumbers_cm-1": "127i 52 64 83 96 108 125 137 317 381 406 443 477 511 531 649 676 844 897 947 996 1015 1143 1172 1330 1363 1393 1960 2846 2951 3011 3028 3071", "structure_Å": "Ir1 0.00 0.00 0.86; C2 1.92 -3.62 1.97; H3 2.71 -2.86 2.02; H4 2.14 -4.48 2.62; C5 0.55 -3.09 2.11; H6 -0.17 -3.79 2.54; C7 0.28 -1.68 2.36; H8 1.19 -1.10 2.60; H9 -0.56 -1.51 3.05; C10 -0.71 1.15 2.12; O11 -1.17 1.89 2.89; Ir(s) -0.97 0.89 -1.40; Ir(s) 1.18 -0.87 -1.37; Ir(s) 1.48 1.71 -0.65; Ir(s) -0.28 -2.63 0.13; Ir(s) -2.43 -0.90 0.02; Ir(s) 1.80 -4.40 0.03"}}, "run_times": ["a search for a fragment's poses with the learned potential PET-MAD (83 atoms): 511 s on 16 vCPUs (AMD EPYC).", "a search for a step's saddles with the learned potential PET-MAD (83 atoms): 1,785 s on 16 vCPUs (Intel Xeon).", "rev-vdW-DF2 search for a saddle and its ends in our DFT code, with the learned potential PET-MAD choosing the steps (83 atoms): 741 s on 16 vCPUs (Intel Xeon).", "rev-vdW-DF2 relaxation of a slab in our DFT code (72 atoms): 37 s on 16 vCPUs (AMD EPYC).", "rev-vdW-DF2 single point on a slab in our DFT code, with a search for lower electronic states, 3 runs (72 to 83 atoms): 23 to 381 s each on 16 vCPUs (AMD EPYC).", "r²SCAN+rVV10 single point on a slab in our DFT code, with a search for lower electronic states, 2 runs (72 to 83 atoms): 120 to 665 s each on 16 vCPUs (AMD EPYC, Intel Xeon).", "optB88-vdW single point on a slab in our DFT code, with a search for lower electronic states, 2 runs (72 to 83 atoms): 48 to 91 s each on 16 vCPUs (AMD EPYC, Intel Xeon).", "RPBE single point on a slab in our DFT code, with a search for lower electronic states, 2 runs (72 to 83 atoms): 37 to 58 s each on 16 vCPUs (AMD EPYC, Intel Xeon).", "searches for saddles and their ends with a learned potential, and not DFT (83 atoms): 41 s on one shared H100.", "rev-vdW-DF2 force constants of an adsorbate by finite differences in our DFT code, 2 runs (83 atoms): 639 to 837 s each on 16 vCPUs (AMD EPYC, Intel Xeon)."]}